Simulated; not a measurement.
{"material": "amorphous SiO₂/largely crystalline HfO₂ with an oxide layer of 75% Ti and 25% Sn", "family": "dipole layers between amorphous silica and largely crystalline hafnia", "design": {"dopant": "Sn", "codopant": "Ti", "share": 75}, "added_cations_1e14_per_cm2": {"Sn": 1.81, "Ti": 5.44}, "method": "Learned potentials made this structure. NEP89 quenched the two films, and PET-MAD relaxed them, and then, with every mass set to 25 u, melted the middle of the stack at 5000 K, held it at 3200 K for 4.5 ps, cooled it to 1400 K in 9 ps and then to 100 K, and relaxed it. r²SCAN at 500 eV (PAW, Γ point, dipole correction) then relaxed it for up to 12 steps, towards 0.12 eV/Å. Atoms tagged 0 stayed where the potentials put them, and those tagged 2 moved as one body. The undoped stacks' and crystalline oxides' values were calculated beforehand in the DFT code, with the same PAW files. A threshold shift is the vacuum step of a blank, which is the same stack with a layer of HfO₂, less this stack's.", "check_against_measurements": "This method missed its check: for six elements, differences between mean shifts were 0.32 V off, where 0.25 was allowed and predicting no change gives 0.44. That supports a large change's direction, and not its size. The other quantities are unchecked. No measured shift was compared for Sn. Measured with Ti alone, in other stacks: about +0.25 V for 1 nm of its oxide (Maeng et al., Applied Physics Letters 96, 082905, 2010).", "limits": "There is no silicon channel, gate metal or fixed charge, and the layer was put at the interface by hand. The potentials have no explicit long-range electrostatics. PET-MAD's energies favour large dipoles more than r²SCAN's do, so it probably exaggerates differences between layers. The slab's free faces can set its gap. The melt's height is fixed by an assumed volume for each oxide, which the added thickness mostly repeats.", "note": "This is one small glass. Its step scatters from glass to glass by 0.6 to 1.2 V, depending on the layer, so only the mean of many is a prediction. A state's shares are as the DFT code divides it among the atoms, and another division would give other shares.", "zero_of_the_shifts": "The blank only adds HfO₂ to HfO₂, which should shift nothing, yet its vacuum step lies 0.26 ± 0.05 V from that of the stack with no layer, for an unknown cause. So the zero of these shifts is unsure by about that much, and those from the blank were mostly more negative than the measured ones. This layer's mean shift is negative from the blank and positive from the stack with no layer, so the calculation doesn't show which way it moves a threshold.", "threshold_shift_of_all_cells_V": {"mean": -0.15, "standard_error": 0.065, "cells": 123, "mean_from_the_stack_with_no_layer": 0.126}, "r2SCAN": {"vacuum_step_hafnia_less_silica_eV": -1.72, "slab_gap_eV": 3.054, "highest_filled_state_shares": {"O": 0.92, "Si": 0.01, "Hf": 0.0, "Ti": 0.06, "Sn": 0.0}, "lowest_empty_state_shares": {"O": 0.53, "Si": 0.02, "Hf": 0.02, "Ti": 0.08, "Sn": 0.35}, "threshold_shift_V": 0.575, "largest_force_left_eV_per_angstrom": 0.118, "dopants": {"Sn": {"effective_coordination_number": 3.86, "oxygen_bond_angstrom": 1.958, "share_of_its_oxygens_on_Si": 0.43, "share_of_its_oxygens_on_Hf": 0.43}, "Ti": {"effective_coordination_number": 4.6, "oxygen_bond_angstrom": 1.88, "share_of_its_oxygens_on_Si": 0.24, "share_of_its_oxygens_on_Hf": 0.56}}, "Si_O_Si_bridges": 41, "oxygens_on_one_Si": 14, "O_O_bonds": 0}, "structure_from_the_learned_potentials": {"cell_angstrom": [10.5, 10.5, 29.0], "elements": "O O O O O O O O O Si O O Si Si O Si Si Si O O O O O O O Si O O O O O Si O O O O O O O O O O Si Si Si O Si O O O Si O O O Si Si O O Si Si Si O Si O Si Si O O Si O Si Si O Hf O O Hf Hf Hf O O Hf Hf O O O O Hf O O O O Hf Hf Hf Hf Hf O O O O Hf Hf O O O Hf O Hf O O O Hf Hf O O Hf O O Hf O Hf O O O Hf Hf O O O O O O Hf O O O O O O O O O O O O Ti Ti Ti O O O O O Ti O O Ti Sn Ti O O O O O Sn O O", "tags": "011011101101010001010010001001110010000111001101111111010001000001001111211122121221111211221111112221122222122211212222221212211111221222121111111111111111111111111111", "positions_angstrom": [[2.528, 2.356, 7.974], [2.106, 7.757, 11.06], [8.928, 0.17, 10.856], [9.384, 2.866, 5.701], [0.866, 2.079, 13.12], [9.29, 0.342, 17.69], [0.838, 9.722, 13.104], [5.701, 1.542, 8.359], [4.655, 1.371, 10.583], [2.076, 8.666, 9.743], [9.777, 0.232, 5.971], [1.112, 2.422, 10.391], [1.121, 2.605, 8.748], [8.938, 1.357, 16.419], [4.651, 5.591, 5.431], [5.046, 5.304, 8.585], [5.757, 1.38, 6.746], [9.808, 9.608, 9.988], [10.267, 6.33, 7.786], [7.45, 1.149, 12.918], [6.161, 8.542, 8.089], [0.676, 4.146, 8.591], [5.493, 9.187, 10.611], [8.3, 8.687, 6.419], [2.06, 7.514, 8.572], [2.782, 2.344, 6.355], [5.314, 1.935, 14.456], [6.246, 7.569, 5.646], [6.214, 5.723, 7.554], [9.65, 8.094, 10.514], [0.915, 9.789, 9.961], [6.601, 0.982, 14.312], [2.756, 3.814, 5.667], [6.211, 10.37, 6.272], [7.111, 2.158, 10.486], [10.495, 1.789, 7.906], [9.468, 9.701, 8.425], [2.093, 6.323, 6.262], [4.251, 1.66, 6.133], [3.334, 9.666, 9.506], [0.367, 4.005, 15.483], [7.387, 9.383, 16.639], [6.706, 8.83, 6.592], [8.045, 3.649, 6.287], [4.258, 10.292, 10.694], [3.056, 3.257, 14.103], [3.29, 5.213, 6.25], [7.32, 5.302, 19.894], [6.294, 7.282, 15.219], [4.893, 6.667, 9.495], [4.482, 3.261, 14.839], [5.382, 3.932, 9.482], [7.279, 7.272, 10.241], [9.299, 2.646, 11.68], [1.117, 7.121, 7.301], [8.182, 1.489, 11.495], [1.428, 1.684, 5.706], [7.371, 4.934, 5.459], [9.78, 4.975, 8.553], [0.407, 2.884, 11.822], [6.162, 5.963, 5.948], [6.855, 2.518, 6.311], [9.676, 9.382, 6.854], [8.59, 4.231, 7.727], [10.389, 1.69, 6.275], [5.944, 7.94, 9.609], [3.717, 4.89, 7.78], [0.492, 8.458, 6.609], [8.729, 6.798, 10.796], [9.206, 5.467, 9.981], [5.686, 2.335, 9.746], [2.455, 10.019, 13.348], [3.812, 8.91, 23.569], [5.535, 6.672, 19.454], [7.486, 2.631, 19.671], [3.669, 6.386, 15.301], [2.063, 2.509, 23.139], [2.063, 7.758, 23.136], [9.137, 6.689, 19.451], [7.315, 6.469, 23.505], [5.645, 8.096, 17.947], [3.812, 5.094, 22.038], [5.563, 7.757, 23.137], [2.059, 7.769, 17.745], [10.096, 1.005, 15.312], [0.523, 8.885, 15.97], [7.41, 0.065, 19.812], [0.316, 10.344, 22.038], [0.247, 0.08, 19.834], [0.589, 4.494, 12.257], [0.311, 3.66, 23.562], [5.562, 9.224, 21.749], [1.587, 2.265, 14.993], [5.549, 1.475, 19.406], [2.087, 6.459, 19.417], [0.341, 9.181, 18.148], [7.354, 4.1, 18.273], [6.01, 9.989, 14.456], [0.314, 6.47, 23.505], [3.814, 1.22, 23.511], [2.064, 3.973, 21.747], [2.448, 7.796, 15.733], [0.377, 3.995, 17.733], [9.065, 9.228, 21.745], [2.065, 1.247, 21.557], [9.066, 6.499, 21.551], [9.063, 2.507, 23.131], [0.314, 8.911, 23.563], [9.118, 1.462, 19.46], [7.31, 3.658, 23.558], [5.56, 1.245, 21.551], [7.314, 1.218, 23.502], [3.842, 9.31, 18.352], [1.961, 1.454, 19.239], [5.563, 6.496, 21.553], [3.93, 3.423, 16.381], [5.561, 2.508, 23.132], [9.062, 3.976, 21.744], [9.068, 1.248, 21.549], [0.312, 5.093, 22.037], [2.066, 6.495, 21.553], [7.313, 10.342, 22.036], [0.253, 2.684, 19.4], [3.813, 3.661, 23.564], [0.436, 7.806, 19.624], [7.312, 5.093, 22.036], [3.813, 10.343, 22.042], [0.343, 5.326, 19.853], [3.779, 7.806, 19.684], [2.081, 10.362, 18.032], [5.75, 2.875, 17.975], [3.916, 9.045, 16.285], [2.066, 9.222, 21.745], [9.064, 7.76, 23.133], [3.874, 5.285, 19.858], [3.813, 6.468, 23.508], [0.313, 1.219, 23.508], [5.56, 3.974, 21.742], [3.649, 2.618, 19.21], [7.314, 8.909, 23.562], [5.624, 5.294, 17.924], [7.567, 1.373, 15.586], [5.549, 4.44, 14.53], [8.763, 8.822, 14.07], [5.51, 0.03, 18.073], [9.001, 8.283, 18.164], [4.114, 4.053, 18.045], [5.088, 6.096, 14.057], [10.216, 9.705, 14.535], [8.604, 5.801, 14.838], [7.277, 7.778, 19.781], [8.949, 6.469, 12.381], [1.049, 6.672, 14.156], [2.946, 8.494, 13.791], [5.845, 8.879, 15.916], [2.165, 4.955, 17.945], [3.374, 10.32, 12.065], [7.817, 7.166, 13.887], [2.351, 6.832, 12.681], [7.246, 9.15, 18.453], [3.781, 0.194, 19.929], [3.937, 5.795, 12.633], [6.409, 6.736, 12.887], [2.495, 0.485, 14.628], [1.437, 2.323, 17.206], [10.213, 5.176, 13.934], [8.916, 2.738, 17.354], [9.104, 5.25, 17.943]]}, "structure_after_r2SCAN": {"cell_angstrom": [10.5, 10.5, 29.0], "elements": "O O O O O O O O O Si O O Si Si O Si Si Si O O O O O O O Si O O O O O Si O O O O O O O O O O Si Si Si O Si O O O Si O O O Si Si O O Si Si Si O Si O Si Si O O Si O Si Si O Hf O O Hf Hf Hf O O Hf Hf O O O O Hf O O O O Hf Hf Hf Hf Hf O O O O Hf Hf O O O Hf O Hf O O O Hf Hf O O Hf O O Hf O Hf O O O Hf Hf O O O O O O Hf O O O O O O O O O O O O Ti Ti Ti O O O O O Ti O O Ti Sn Ti O O O O O Sn O O", "tags": "011011101101010001010010001001110010000111001101111111010001000001001111211122121221111211221111112221122222122211212222221212211111221222121111111111111111111111111111", "positions_angstrom": [[2.528, 2.356, 7.974], [2.242, 7.704, 11.047], [9.053, 0.133, 10.818], [9.384, 2.866, 5.701], [0.971, 1.874, 13.106], [9.659, -0.281, 17.521], [1.071, 9.296, 12.995], [5.701, 1.542, 8.359], [4.742, 1.334, 10.604], [2.165, 8.636, 9.74], [9.777, 0.232, 5.971], [1.193, 2.321, 10.356], [1.121, 2.605, 8.748], [9.292, 0.782, 16.303], [4.651, 5.591, 5.431], [5.046, 5.304, 8.585], [5.757, 1.38, 6.746], [9.909, 9.574, 9.949], [10.267, 6.33, 7.786], [7.624, 0.973, 12.852], [6.161, 8.542, 8.089], [0.676, 4.146, 8.591], [5.616, 9.163, 10.6], [8.3, 8.687, 6.419], [2.06, 7.514, 8.572], [2.782, 2.344, 6.355], [5.571, 1.398, 14.52], [6.246, 7.569, 5.646], [6.214, 5.723, 7.554], [9.765, 8.041, 10.397], [1.013, 9.766, 9.94], [6.897, 0.552, 14.239], [2.756, 3.814, 5.667], [6.211, 10.37, 6.272], [7.196, 2.121, 10.469], [10.495, 1.789, 7.906], [9.468, 9.701, 8.425], [2.093, 6.323, 6.262], [4.251, 1.66, 6.133], [3.44, 9.613, 9.488], [0.774, 3.557, 15.533], [7.81, 8.741, 16.448], [6.706, 8.83, 6.592], [8.045, 3.649, 6.287], [4.378, 10.245, 10.666], [3.335, 2.695, 13.941], [3.29, 5.213, 6.25], [7.749, 4.629, 19.711], [6.493, 6.786, 14.988], [4.923, 6.66, 9.51], [4.757, 2.773, 14.673], [5.419, 3.922, 9.476], [7.357, 7.27, 10.172], [9.416, 2.577, 11.683], [1.117, 7.121, 7.301], [8.291, 1.433, 11.447], [1.428, 1.684, 5.706], [7.371, 4.934, 5.459], [9.78, 4.975, 8.553], [0.538, 2.704, 11.808], [6.162, 5.963, 5.948], [6.855, 2.518, 6.311], [9.676, 9.382, 6.854], [8.59, 4.231, 7.727], [10.389, 1.69, 6.275], [6.0, 7.918, 9.589], [3.717, 4.89, 7.78], [0.492, 8.458, 6.609], [8.803, 6.791, 10.703], [9.21, 5.405, 9.973], [5.746, 2.326, 9.754], [2.677, 9.588, 13.256], [4.255, 8.204, 23.37], [5.978, 6.026, 19.266], [7.872, 1.959, 19.479], [3.936, 5.841, 15.062], [2.506, 1.803, 22.94], [2.507, 7.052, 22.937], [9.548, 6.052, 19.267], [7.758, 5.763, 23.306], [6.06, 7.476, 17.786], [4.255, 4.388, 21.839], [6.006, 7.052, 22.938], [2.51, 7.171, 17.568], [10.438, 0.499, 15.189], [0.892, 8.34, 15.861], [7.826, -0.614, 19.623], [0.76, 9.639, 21.839], [0.658, -0.595, 19.644], [0.827, 4.305, 12.238], [0.754, 2.954, 23.363], [6.005, 8.519, 21.55], [1.884, 1.774, 14.926], [5.962, 0.813, 19.204], [2.537, 5.842, 19.229], [0.766, 8.544, 17.991], [7.758, 3.454, 18.088], [6.413, 9.515, 14.265], [0.757, 5.764, 23.306], [4.258, 0.514, 23.312], [2.507, 3.268, 21.548], [2.819, 7.304, 15.543], [0.787, 3.42, 17.751], [9.508, 8.523, 21.546], [2.508, 0.541, 21.358], [9.51, 5.794, 21.352], [9.506, 1.801, 22.932], [0.757, 8.206, 23.364], [9.52, 0.807, 19.299], [7.753, 2.952, 23.359], [6.003, 0.54, 21.352], [7.757, 0.513, 23.303], [4.267, 8.663, 18.174], [2.374, 0.809, 19.066], [6.006, 5.791, 21.354], [4.254, 2.998, 16.211], [6.004, 1.802, 22.933], [9.506, 3.271, 21.545], [9.512, 0.543, 21.35], [0.756, 4.388, 21.838], [2.509, 5.79, 21.354], [7.756, 9.636, 21.837], [0.662, 2.011, 19.321], [4.256, 2.955, 23.365], [0.868, 7.123, 19.436], [7.755, 4.388, 21.837], [4.256, 9.637, 21.843], [0.766, 4.637, 19.646], [4.211, 7.14, 19.508], [2.504, 9.732, 17.863], [6.129, 2.248, 17.787], [4.32, 8.505, 16.098], [2.509, 8.516, 21.546], [9.508, 7.054, 22.934], [4.34, 4.61, 19.665], [4.256, 5.763, 23.309], [0.757, 0.513, 23.309], [6.004, 3.269, 21.543], [4.072, 1.944, 19.049], [7.757, 8.204, 23.363], [6.064, 4.673, 17.73], [7.903, 0.844, 15.508], [5.788, 3.913, 14.176], [9.036, 8.347, 14.087], [5.928, -0.59, 17.832], [9.43, 7.647, 17.993], [4.544, 3.431, 17.924], [5.307, 5.592, 13.755], [10.52, 9.181, 14.468], [8.891, 5.27, 14.626], [7.714, 7.112, 19.597], [9.134, 6.457, 12.242], [1.346, 6.314, 14.062], [3.242, 8.069, 13.599], [6.212, 8.395, 15.71], [2.594, 4.342, 17.832], [3.542, 10.162, 12.05], [8.089, 6.68, 13.735], [2.514, 6.466, 12.45], [7.669, 8.498, 18.248], [4.243, -0.488, 19.739], [4.086, 5.414, 12.341], [6.669, 6.206, 12.688], [2.694, -0.025, 14.593], [1.828, 1.737, 17.118], [10.651, 4.722, 14.069], [9.334, 2.137, 17.246], [9.504, 4.639, 17.77]]}, "run_times": ["melt and quench of 2 cells with the learned potential PET-MAD, 64 runs (168 atoms): 2,200 to 5,316 s each on 4 vCPUs (AMD EPYC, Intel Xeon).", "r²SCAN relaxation, 128 runs (168 atoms): 105 to 1,274 s each on 16 vCPUs (AMD EPYC, Intel Xeon).", "HSE06 single point, 4 runs (168 atoms): 670 to 1,073 s each on 16 vCPUs (AMD EPYC, Intel Xeon)."]}